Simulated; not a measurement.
{"formula": "RbBaPSe4", "space_group": "P2_1/m", "property": "relaxed structure and formation energy", "method": {"name": "r²SCAN+rVV10", "program": "dft"}, "notes": ["A learned potential took the relaxation's first steps, and DFT finished it. No distortion of lower symmetry was looked for, except any that an order of spins or orbitals brings, so the crystal may be unstable against one.", "The hull is built from a list of measured and predicted phases of these elements, in the same method. Most of those were relaxed by a learned potential and then loosely by DFT, which in a few left the potential's cell as it was.", "A label such as Se1 counts that element's sites, in the structure's order.", "The formation energy is relative to bcc Rb, bcc Ba, black P (measured enthalpies usually start from red P or else from white P, which lies higher) and trigonal Se.", "The gap in r²SCAN+rVV10 is typically 20 to 30% too narrow, by our tests."], "values": {"formation_energy_eV_per_atom": -1.233, "energy_above_hull_meV_per_atom": 0, "cohesive_energy_eV_per_atom": 3.72, "band_gap_eV": 1.72, "gap_is_direct": true, "least_direct_gap_eV": 1.72, "density_g_per_cm3": 4.3, "volume_Å3_per_atom": 31.4, "magnetic_order": "none", "dimensions_of_bonding": 3, "is_polar": false, "nearest_neighbours_Å": {"P–Se": 2.19, "Ba–Se": 3.24, "Rb–Se": 3.52}, "neighbours": {"Rb": "8 Se at 3.52 to 3.74 Å", "Ba": "9 Se at 3.24 to 3.62 Å", "P": "4 Se (1 at 2.19, 2 at 2.20 and 1 at 2.24 Å)", "Se1": "1 P at 2.24 Å, 4 Ba (1 at 3.35, 1 at 3.59 and 2 at 3.62 Å) and 1 Rb at 3.74 Å", "Se2": "1 P at 2.19 Å, 1 Ba at 3.24 Å and 3 Rb (1 at 3.54 and 2 at 3.62 Å)", "Se3": "1 P at 2.20 Å, 2 Ba at 3.34 and 3.43 Å and 2 Rb at 3.52 and 3.55 Å"}, "shortest_distances_of_other_pairs_Å": {"Ba–P": 3.63, "Rb–P": 4.03}, "lowest_mixture_of_other_formulas": [{"formula": "Rb4BaP2Se8", "space_group": "Ibam", "share_of_atoms": 0.536, "formation_energy_eV_per_atom": -1.152, "structure_is_by_analogy": true}, {"formula": "Ba2P2Se6", "space_group": "P2_1/c", "share_of_atoms": 0.357, "formation_energy_eV_per_atom": -1.215, "structure_is_from": "the Materials Project"}, {"formula": "BaSe3", "space_group": "P-42_1m", "share_of_atoms": 0.071, "formation_energy_eV_per_atom": -1.266, "structure_is_from": "the Materials Project"}, {"formula": "BaSe", "space_group": "Fm-3m", "share_of_atoms": 0.036, "formation_energy_eV_per_atom": -2.395, "structure_is_from": "the Materials Project"}], "energy_above_that_mixture_meV_per_atom": -5}, "structure": {"cell": {"a": 6.842, "b": 7.059, "c": 9.599, "beta": 108.51}, "sites": [["Rb", "2e", 0.1869, 0.25, 0.415], ["Ba", "2e", 0.2834, 0.25, 0.9645], ["P", "2e", 0.6769, 0.25, 0.7848], ["Se", "2e", 0.8294, 0.25, 0.0287], ["Se", "2e", 0.898, 0.25, 0.6627], ["Se", "4f", 0.4783, 0.5019, 0.7328]], "relaxed_in": "r²SCAN+rVV10", "before_relaxation": {"source": "a calculated one from the Open Quantum Materials Database", "space_group": "P2_1/m", "cell": {"a": 7.207, "b": 7.136, "c": 9.91, "beta": 106.91}, "sites": [["Rb", "2e", 0.2356, 0.25, 0.4372], ["Ba", "2e", 0.269, 0.25, 0.9563], ["P", "2e", 0.6898, 0.25, 0.8002], ["Se", "2e", 0.8408, 0.25, 0.0321], ["Se", "2e", 0.8904, 0.25, 0.6677], ["Se", "4f", 0.4967, 0.5004, 0.7543]]}}, "notes_on_the_results": {"notes": ["Through its 9 Se, Ba shares faces with 2 Ba and 1 P, edges with 2 Ba and 3 P, and corners with 4 Ba. Through its 4 Se, P shares a face with 1 Ba, and edges with 3 Ba. That count leaves out Rb.", "Another structure of this formula, one built by analogy with a form of RbBaPS₄, in space group Pnma, lies 2 meV per atom below the crystal, which counts as a tie, and has nearly the same volume.", "No moments survive from a start with parallel spins.", "The band gap is direct, at the zone-boundary point k = (0.5, 0, 0). Here k is in the reciprocal axes of the conventional cell."], "on_the_method": {"known_error": "On compounds with a large volume per atom in our tests, it missed measured formation enthalpies by 0.06 eV per atom and volumes by 1.7% on average. Its competing phases and elements may have used any of our builds. Put on one zero, their energies agreed within 0.13 meV per atom in nine of ten, but about one magnetic run in fifty ended in another state."}}, "run_times": {"relaxation_and_ground_state": ["The learned potential PET-MAD, first guess at the structure, which DFT may not use (14 atoms): 11 s on 4 vCPUs (AMD EPYC).", "r²SCAN+rVV10 single point (14 atoms, 24 k-points, spin-polarised): 29 s on 4 vCPUs (Intel Xeon).", "r²SCAN+rVV10 single point (14 atoms, 90 k-points): 13 s on 16 vCPUs (Intel Xeon).", "r²SCAN+rVV10 relaxation (14 atoms, 24 k-points, 7 steps): 18 s on 16 vCPUs (Intel Xeon).", "r²SCAN+rVV10 single point with band energies, 2 runs (14 atoms, 24 k-points): 7 s (bands at 18 k-points) and 20 s (bands at 76 k-points) on 16 vCPUs (Intel Xeon).", "Together these used 18 vCPU-minutes."]}}